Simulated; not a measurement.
{"formula": "TiCoSn", "space_group": "F-43m", "property": "relaxed structure and ground state", "method": {"name": "optB86b-vdW", "program": "VASP 6.6.1", "in_general": "The crystal is relaxed with density functional theory in VASP, a plane-wave PAW code, using optB86b-vdW, a nonlocal van der Waals functional, with spin. DFT starts from a learned potential's guess (PET-MAD or PET-OMat) where that lies near the starting structure, and from the starting structure too where the guess goes far. A few collinear magnetic orders are tried wherever a moment survives, and the relaxation keeps the starting symmetry unless such an order lowers it. All this is at 0 K, for perfectly ordered crystals, without zero-point energy, spin–orbit coupling or a Hubbard U. VASP gives the energies, forces and stresses, and our own optimiser moves the atoms and the cell, with the stress corrected for the finite cutoff."}, "structure": {"cell": {"a": 5.904}, "sites": [["Ti", "4a", 0, 0, 0], ["Co", "4c", 0.25, 0.25, 0.25], ["Sn", "4b", 0.5, 0.5, 0.5]], "relaxed_in": "optB86b-vdW", "starting_structure": "a calculated one from the Materials Project", "before_relaxation": {"space_group": "F-43m", "cell": {"a": 5.951}, "sites": [["Ti", "4a", 0, 0, 0], ["Co", "4c", 0.25, 0.25, 0.25], ["Sn", "4b", 0.5, 0.5, 0.5]]}}, "values": {"volume_Å3_per_atom": 17.15, "density_g_per_cm3": 7.28, "formation_energy_eV_per_atom": -0.337, "band_gap_eV": 0.0, "magnetic_order": "none"}, "notes_on_the_results": {"notes": ["Relaxed TiCoSn: space group F-43m, 3 atoms in the primitive cell, 17.15 Å³ per atom, 7.28 g/cm³", "Neighbours: Ti has 4 Co at 2.56 Å and 6 Sn at 2.95 Å. Co has 4 Ti at 2.56 Å and 4 Sn at 2.56 Å. Sn has 4 Co at 2.56 Å and 6 Ti at 2.95 Å.", "Formation energy: −0.337 eV per atom, from ω-Ti (space group P6/mmm; optB86b-vdW puts this form 11 meV per atom lower than hcp Ti), ferromagnetic hcp Co (space group P6_3/mmc) and white Sn (space group I4_1/amd; optB86b-vdW puts this form 23 meV per atom lower than grey Sn).", "Magnetism: no moments.", "This is the lowest state found from six collinear starts. On the structure relaxed from parallel spins, rougher runs with fewer k-points give the states these energies in meV per Ti or Co atom: parallel (0.3 μB on Ti and 0.3 μB on Co), −2.9; no moments, 0. With each relaxed and with the full k-points, the lowest of them loses its moments.", "Band gap (optB86b-vdW): none, so it is a metal. The density of states at the Fermi level, averaged over about 0.1 eV, is 2.20 per eV per atom."]}, "run_times": {"this_calculation": ["The learned potential PET-OMat, first guess at the structure, which DFT may not use (3 atoms): 9 s on 4 vCPUs (AMD EPYC).", "VASP, optB86b-vdW single point, 12 runs (light settings): from 17 s (3 atoms, 432 k-points) to 2.3 min (6 atoms, 216 k-points, spin-polarised) on 16 vCPUs, summing to 13 min.", "The learned potential PET-OMat, finite-difference Hessian to precondition DFT's relaxation, 7 runs (3 atoms): 9 to 13 s each on 4 vCPUs (AMD EPYC), summing to 73 s.", "VASP, optB86b-vdW relaxation, 7 runs (3 atoms): from 2.1 min (13×13×13 k-mesh, 3 steps) to 11 min (13×13×13 k-mesh, spin-polarised, 5 steps) on 16 vCPUs, summing to 36 min.", "VASP, optB86b-vdW single point with band energies (3 atoms, 1,024 k-points, bands at 96 k-points): 84 s on 16 vCPUs (AMD EPYC).", "Together these used 13 vCPU-hours."]}}